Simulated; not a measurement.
{"formula": "AgP15", "space_group": "P-1", "property": "point defect", "of": {"defect": "S on P's site", "site": ["P", "2i", 0.3667, 0.5488, 0.6286]}, "method": {"name": "HSE06 supercell at one k-point, with the atoms held where r²SCAN+rVV10 left them after a search in PBEsol, and corrected for its size", "program": "VASP 6.6.1, with our DFT code for the band gap and the permittivities, and pydefect 0.10.1 for the correction", "known_error": "Twenty donors' levels were 0.13 eV from measured ones on average, but the eight deeper than 0.1 eV were 0.3 off and the worst 1.2."}, "notes": ["Only the nearest neighbours are listed, so longer bonds may be left out.", "The remaining notes are on the crystal's structure and ground state.", "The gap in r²SCAN+rVV10 is typically 20 to 30% too narrow, by our tests."], "structure": {"cell": {"a": 6.986, "b": 8.995, "c": 11.19, "alpha": 100.17, "beta": 99.12, "gamma": 106.04}, "sites": [["Ag", "2i", 0.1678, 0.2754, 0.5006], ["P", "2i", 0.0398, 0.8372, 0.3475], ["P", "2i", 0.0568, 0.4525, 0.2275], ["P", "2i", 0.1099, 0.2362, 0.8538], ["P", "2i", 0.1206, 0.6519, 0.6434], ["P", "2i", 0.1682, 0.8271, 0.0722], ["P", "2i", 0.1813, 0.4949, 0.9027], ["P", "2i", 0.1966, 0.0773, 0.1479], ["P", "2i", 0.2446, 0.6856, 0.3464], ["P", "2i", 0.2684, 0.0797, 0.3506], ["P", "2i", 0.2797, 0.8825, 0.7758], ["P", "2i", 0.3667, 0.5488, 0.6286], ["P", "2i", 0.4111, 0.7758, 0.21], ["P", "2i", 0.459, 0.5674, 0.8262], ["P", "2i", 0.449, 0.9979, 0.651], ["P", "2i", 0.4857, 0.177, 0.095]], "relaxed_in": "r²SCAN+rVV10", "starting_structure": "a calculated one from the Materials Project"}, "values": {"host_band_gap_eV": 1.65, "stable_charges": [1, -1], "further_charges_may_be_stable": true, "transition_levels": [{"charges": "+1/-1", "above_valence_band_eV": 1.33, "below_conduction_band_eV": 0.32}]}, "ground_state": {"method": "r²SCAN+rVV10", "program": "our DFT code", "energy_above_hull_meV_per_atom": 6, "magnetic_order": "none"}, "notes_on_the_results": {"notes": ["Charges from +1 to −1 were calculated, in a supercell of 64 atoms whose images lie 9.7 Å apart. There, at one k-point, VASP relaxed twelve defect structures with PBEsol, and then, with r²SCAN+rVV10, the best at each charge that the defect held. A relaxation stops, often at its first step in the second functional, once it is predicted to gain under 4 meV more in the first or 8 meV in the second, and that gain is counted. One that runs out of steps may have up to 50 meV left. The size correction (after Kumagai and Oba) uses a static permittivity of 8.7 to 13.1 by axis. Of three sites it is on the one that is lowest at a charge of +1, by 0.88 and 0.90 eV in PBEsol. Its other charges were started only there, and on another site its levels may differ. Of the 15 sites that P has, only three were calculated.", "VASP then ran HSE06 on three of the defect's structures and on the perfect cell, with the atoms held. Those are the states that were stable in r²SCAN or might become so, and the hybrid hasn't tested any other charge. The valence-band top is the perfect cell's highest level, moved by r²SCAN's step from its k-point to the true top, and the gap of 1.6 eV is HSE06's by our DFT code.", "As the Fermi level rises through the gap, the defect's charge goes from +1 to −1. (+1/−1) lies 1.33 eV above the valence-band top and 0.32 eV below the conduction-band bottom. It takes more than one electron at once, but there the charge 0 lies 0.08 eV higher, so near that a negative U isn't shown.", "Counting from the valence-band top, the study from r²SCAN+rVV10's energies, in the same gap, has (+1/−1) at 1.18 eV.", "At a charge of +1, it has 2 P at 2.14 Å, where P had 2 P at 2.17 Å and 1 Ag at 2.50 Å. At a charge of −1, it has 1 P at 2.06 Å and 1 Ag at 2.54 Å, where P had 2 P at 2.17 Å and 1 Ag at 2.50 Å, and lies 0.9 Å off the site."]}, "run_times": {"this_property": ["Our DFT code, r²SCAN single point (32 atoms, 18 k-points): 18 s on 4 vCPUs (Intel Xeon 6975P-C).", "Our DFT code, r²SCAN single point (32 atoms, 72 k-points): 4 s on one H100 GPU.", "Our DFT code, r²SCAN single point with band energies, 3 runs (32 atoms, 18 k-points): from 4 s (bands at 30 k-points) to 5 s (bands at 82 k-points) on one H100 GPU, summing to 14 s.", "Our DFT code, r²SCAN single point with band energies (32 atoms, 18 k-points, bands at 15 k-points): 47 s on 4 vCPUs (Intel Xeon 6975P-C).", "Our DFT code, r²SCAN single point with band energies, 2 runs (32 atoms): 8 s (18 k-points, bands at 15 k-points) and 19 s (30 k-points, bands at 4 k-points) on 16 vCPUs.", "Our DFT code, HSE06 single point with band energies (32 atoms, 18 k-points, bands at 4 k-points): 8.5 min on 32 vCPUs (Intel Xeon).", "Our DFT code, r²SCAN DFPT Γ-point phonons, permittivity and Born charges with their ground state (32 atoms, 48 k-points, 480-point k-mesh for the field's response in a reduced basis): 62 min on 32 vCPUs (AMD EPYC).", "pydefect, finite-size charge corrections, 13 runs: 2 to 4 s each on 4 vCPUs (Intel Xeon), summing to 35 s.", "Its runs, timed or not, include those on the perfect crystal, and the semilocal search for the defect's structures."]}}